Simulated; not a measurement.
{"formula": "PbNb2O6", "space_group": "R3", "property": "dielectric response", "method": {"name": "r²SCAN perturbation theory, at 0 K", "program": "dft", "known_error": "In our tests of r²SCAN on salts of Pb or Bi, without spin–orbit coupling, no electronic permittivity under 10 was compared with a measurement."}, "notes": ["The indices and the reflectance, at normal incidence, hold well below the gap and above the vibrations, and the polarisability is by Clausius and Mossotti's relation. A single permittivity is a mean over directions, and the single index and the reflectance follow from the mean electronic permittivity. The principal indices are listed lowest first, and the birefringence is their spread.", "Tensors have x along a and y in the plane of a and b, and a Born tensor is that of the atom at its site's listed position, with a row for each direction of the field. An element's sites are numbered in the structure's order.", "The listed frequencies are harmonic, at Γ and transverse, with each degenerate set given once, and a negative one is imaginary. Stability away from Γ wasn't calculated.", "The remaining notes are on the crystal's structure and ground state.", "The crystal's structure is within 0.1 Å of space group R-3.", "In a wide-gap oxide of Ti, V, Nb, Ta, Mo or W, the gap in r²SCAN is typically 0 to 15% below the measured edge of absorption, by our tests."], "caution": "Some of these results are doubtful; see the notes after them.", "values": {"static_permittivity": null, "electronic_permittivity": 5.48, "ionic_permittivity": null, "refractive_index": 2.34, "principal_refractive_indices": [2.326, 2.347, 2.347], "birefringence": 0.02, "reflectance_below_the_gap": 0.161, "electronic_polarisability_Å3_per_formula_unit": 17.7, "static_permittivity_tensor": null, "electronic_permittivity_tensor": [[5.51, 0, 0], [0, 5.51, 0], [0, 0, 5.41]], "born_charges_e": [{"site": "Pb1", "mean": 3.07, "tensor": [[3.04, -0.02, 0], [0.02, 3.04, 0], [0, 0, 3.14]]}, {"site": "Pb2", "mean": 3.66, "tensor": [[3.77, 0, 0], [0, 3.77, 0], [0, 0, 3.45]]}, {"site": "Pb3", "mean": 3.08, "tensor": [[3.07, -0.02, 0], [0.02, 3.07, 0], [0, 0, 3.11]]}, {"site": "Nb1", "mean": 7.27, "tensor": [[7.44, 0.09, -0.26], [0.1, 7.36, -0.57], [1.05, 0.16, 7.01]]}, {"site": "Nb2", "mean": 7.27, "tensor": [[7.3, 0.02, -0.36], [-0.03, 7.5, 0.51], [-0.38, -0.98, 7.0]]}, {"site": "O1", "mean": -2.78, "tensor": [[-1.36, 0.23, 0.42], [0.28, -1.63, -0.2], [0.57, -0.18, -5.35]]}, {"site": "O2", "mean": -3.12, "tensor": [[-2.81, 2.22, 0.47], [2.13, -5.18, -0.5], [0.53, -0.38, -1.36]]}, {"site": "O3", "mean": -2.78, "tensor": [[-1.78, -0.03, -0.36], [0.01, -1.21, -0.26], [-0.42, -0.41, -5.35]]}, {"site": "O4", "mean": -3.01, "tensor": [[-3.39, 0.09, -0.28], [0.14, -3.71, -0.82], [-0.11, -0.32, -1.93]]}, {"site": "O5", "mean": -3.12, "tensor": [[-6.48, -0.02, -0.67], [-0.1, -1.52, -0.16], [-0.6, -0.27, -1.36]]}, {"site": "O6", "mean": -3.01, "tensor": [[-3.52, -0.19, 0.9], [-0.14, -3.6, 0.18], [0.37, 0.07, -1.91]]}], "infrared_active_frequencies_cm-1": [-43, 6, 60, 70, 77, 88, 92, 101, 108, 138, 153, 168, 172, 194, 197, 201, 211, 235, 237, 243, 248, 255, 265, 266, 275, 296, 305, 315, 341, 352, 352, 367, 372, 410, 416, 417, 418, 436, 468, 469, 489, 519, 521, 564, 604, 636, 657, 661, 684, 846, 873, 917], "permittivity_that_each_adds": null, "other_optical_frequencies_cm-1": [], "highest_polar_longitudinal_frequency_cm-1": 917}, "measured": ["Measured on Pb(NbO3)2 (phase not stated): refractive index 2.4 (at 671 nm, least principal value).", "Measured on Pb(NbO3)2 (phase not stated): refractive index 2.43 (at 671 nm, middle principal value)."], "structure": {"cell": {"a": 10.515, "c": 11.62}, "sites": [["Pb", "3a", 0, 0, 0], ["Pb", "3a", 0, 0, 0.3177], ["Pb", "3a", 0, 0, 0.6392], ["Nb", "9b", 0.0043, 0.6526, 0.838], ["Nb", "9b", 0.0186, 0.3377, 0.1352], ["O", "9b", 0.0017, 0.2806, 0.3173], ["O", "9b", 0.0283, 0.5143, 0.4545], ["O", "9b", 0.0546, 0.669, 0.9892], ["O", "9b", 0.0951, 0.1908, 0.1304], ["O", "9b", 0.1808, 0.362, 0.5184], ["O", "9b", 0.1917, 0.0962, 0.5099]], "relaxed_in": "r²SCAN", "starting_structure": "a calculated one from the Materials Project"}, "ground_state": {"method": "r²SCAN", "program": "dft", "energy_above_hull_meV_per_atom": 0, "magnetic_order": "none"}, "notes_on_the_results": {"notes": ["The static permittivity is too unsure to count as a result. A vibration at Γ is imaginary, at 43i cm⁻¹, so in r²SCAN the crystal would distort, unless zero-point motion or heat holds it. The ions' response holds only at a minimum. From the electrons and the real vibrations alone, the static permittivity would be 48.3 in the plane of a and b and 671 along c, with a mean of 256. That leaves out a polar vibration that came out imaginary or at zero, so a real crystal's value may be far higher for a field along that vibration's dipole.", "The lowest optical vibration's kinetic energy is 84% Pb and 12% O, and the highest one's 95% O.", "By site, the lowest vibration's kinetic energy is 82% Pb2."]}, "run_times": {"this_property": ["r²SCAN DFPT Γ-point phonons, permittivity and Born charges with their ground state (27 atoms, 32 k-points, further k-points of its own for the field's response): 89 s on 16 vCPUs (AMD EPYC)."]}}